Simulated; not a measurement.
{"formula": "NaAlW2O8", "space_group": "C2/c", "property": "refractive index and optical absorption", "method": {"name": "r²SCAN by independent particles, moved to HSE06's gap, without excitons, local fields, phonons or spin–orbit coupling", "program": "dft", "known_error": "In our tests on 54 crystals with direct gaps over 1.2 eV, it missed the refractive index measured below the gap by 3% on average, while Abbe numbers were about a quarter too high, and absorption near the edge was often only half the measured."}, "notes": ["If p, d or f levels of W form a band edge, spin–orbit coupling mixes them, which can brighten a weak or forbidden transition, though not one that parity forbids, and can shrink the spread between polarisations.", "The onsets share the error of HSE06's gap. In our tests on 35 oxides of early transition metals to which it gave over 4 eV, HSE06's gap was always wider than the measured one, mostly an edge of absorption, by 1.0 eV on average.", "Coordinates of k are in the reciprocal axes of the conventional cell.", "The remaining notes are on the crystal's structure and ground state.", "In a wide-gap oxide of Ti, V, Nb, Ta, Mo or W, the gap in r²SCAN is typically 0 to 15% below the measured edge of absorption, by our tests."], "caution": "The crystal's structure or ground state is in some doubt; see the notes after the results.", "values": {"refractive_index_at_long_wavelengths": 1.84, "electronic_permittivity": 3.37, "refractive_index_at_589_nm": 1.87, "refractive_index_at_589_nm_by_polarisation": {"along a": 1.85, "along b": 1.86, "along c": 1.89}, "birefringence_at_long_wavelengths": 0.041, "birefringence_at_589_nm": 0.043, "abbe_number": 39, "onset_of_direct_absorption_at_1_per_μm_eV": 6.29, "onset_above_band_gap_eV": 0.19, "onset_of_direct_absorption_at_10_per_μm_eV": 6.44, "direct_absorption_at_589_nm_per_μm": 0, "efficiency_of_an_ideal_solar_cell_0.5_μm_thick_by_direct_absorption_percent": 0.0}, "measured": ["Measured on NaAl(WO4)2 (orthorhombic): refractive index 1.702 (at 589 nm, greatest principal value).", "Measured on NaAl(WO4)2 (orthorhombic): refractive index 1.658 (at 589 nm, least principal value)."], "structure": {"cell": {"a": 9.676, "b": 5.272, "c": 13.154, "beta": 90.87}, "sites": [["Na", "4e", 0, 0.0805, 0.25], ["Al", "4a", 0, 0, 0], ["W", "8f", 0.1735, 0.4658, 0.6218], ["O", "8f", 0.0724, 0.1789, 0.6136], ["O", "8f", 0.0918, 0.2975, 0.0468], ["O", "8f", 0.1531, 0.0819, 0.4209], ["O", "8f", 0.173, 0.4188, 0.2458]], "relaxed_in": "r²SCAN", "starting_structure": "a calculated one from the Materials Cloud three-dimensional crystals database, as copied in the data set Massive Atomic Diversity"}, "ground_state": {"method": "r²SCAN", "program": "dft", "energy_above_hull_meV_per_atom": 20, "magnetic_order": "none"}, "notes_on_the_results": {"notes": ["Every transition is moved up by 1.10 eV, which makes the least direct gap 6.15 eV, as in HSE06. The band gap in HSE06 is 6.09 eV, and without phonons nothing is absorbed between the two.", "The transition across r²SCAN's least direct gap, at the zone-boundary point k = (0.5, 0.5, 0), is forbidden or nearly so: its Kane energy 2|p|²/m is under 0.01 eV. The first transition at that point whose mean Kane energy is 1 eV or more lies 0.53 eV higher.", "Some polarisation reaches 1 per μm at 6.26 eV, and at 6.36 eV all of them do, a spread of 0.10 eV. The first polarisation lies at 21° from c and the last at 22° from a, 88° apart.", "Up to 13 eV, the mean ε₂, smoothed, has peaks of 5.9 at 6.9 eV, 4.4 at 9.5 eV and 3.8 at 10.7 eV.", "The remaining notes are on the crystal's structure and ground state.", "The crystal lies 20 meV per atom above another structure of this formula, one built by analogy with a form of NaGaW₂O₈, in space group P2/c."]}, "run_times": {"this_property": ["HSE06 single point with band energies (24 atoms, 24 k-points, bands at 4 k-points): 28 s on 16 vCPUs (AMD EPYC).", "r²SCAN single point with independent-particle optics, 2 runs (24 atoms, 60 k-points): 34 s (1 k-point for the optics, 66 empty bands) and 10 min (92 empty bands) on 4 vCPUs (AMD EPYC).", "Together these used 50 vCPU-minutes."]}}